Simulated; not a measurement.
{"formula": "YRh2Si2", "space_group": "I4/mmm", "property": "Raman spectrum", "method": {"name": "harmonic modes at Γ, from force constants by perturbation theory in r²SCAN", "program": "The DFT code, with our own scripts for the modes and their symmetries", "known_error": "In our tests on 8 metals, half of 23 measured Raman lines were met within 2.1%, but three were 13 to 15% off."}, "notes": ["Only a few kinds of bond are examined in naming a mode's motion, so it may also stretch others.", "The lines' areas aren't calculated.", "The k-points can move a metal's low modes far: in our tests a denser mesh raised one by half in one metal, and made a large imaginary one real in another."], "caution": "Some of these results are doubtful; see the notes after them.", "values": {"lines_allowed_by_symmetry": 4, "strongest_line_cm-1": null, "strongest_line_percent_of_area": null, "strongest_line_efficiency_1e-9_per_cm_per_sr": null, "total_efficiency_1e-9_per_cm_per_sr": null, "lines": [{"frequency_cm-1": 153, "symmetry": "B1g", "kinetic_energy_and_motion": "Rh 100%"}, {"frequency_cm-1": 222, "symmetry": "Eg", "kinetic_energy_and_motion": "Rh 79%, Si 21%"}, {"frequency_cm-1": 354, "symmetry": "Eg", "kinetic_energy_and_motion": "Si 79%, Rh 21%; stretches Rh–Si"}, {"frequency_cm-1": 445, "symmetry": "A1g", "kinetic_energy_and_motion": "Si 100%; stretches Si–Si and Rh–Si"}], "optical_modes_by_where_symmetry_allows_them": {"Raman": "A1g + B1g + 2Eg", "infrared": "2A2u + 2Eu"}}, "structure": {"cell": {"a": 4.039, "c": 9.961}, "sites": [["Y", "2a", 0, 0, 0], ["Rh", "4d", 0, 0.5, 0.25], ["Si", "4e", 0, 0, 0.3774]], "relaxed_in": "r²SCAN", "starting_structure": "a calculated one from the Materials Project"}, "ground_state": {"method": "r²SCAN", "program": "dft", "energy_above_hull_meV_per_atom": 0, "magnetic_order": "none"}, "notes_on_the_results": {"notes": ["In r²SCAN the crystal has no gap, so any laser would be in resonance.", "A separate calculation of its harmonic spectrum, by frozen waves, found no imaginary mode at its own wavevectors."]}, "run_times": {"this_property": ["r²SCAN DFPT Γ-point phonons with their ground state (5 atoms, 1,125 k-points): 2.1 min on 16 vCPUs (Intel Xeon)."]}}